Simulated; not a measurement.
{"formula": "CeCd3", "space_group": "Fm-3m", "property": "magnetic ground state among collinear orders", "method": {"name": "r²SCAN", "program": "dft", "known_error": "On compounds of Ce, Yb and the actinides in our tests, it told rightly whether a magnet has a net moment or is an antiferromagnet in 29 of 41, and gave moments to 30 of 43 that have no magnetic order."}, "notes": ["The moments are spins alone, and a site's is that within a sphere whose radius is about 0.4 of its atom's shortest bond.", "r²SCAN leaves the 4f electron of trivalent Ce at the Fermi level, which can make an insulator a metal. A partly filled 4f shell has several states in r²SCAN, and a calculation can end in one that is up to 0.1 eV per atom above the lowest.", "r²SCAN can give a metal moments that are too large, or that the real one lacks, and can choose the wrong order.", "The moment on Ce is the spin alone, without the orbital moment, which opposes the spin and is usually larger."], "caution": "Some of these results are doubtful; see the notes after them.", "structure": {"cell": {"a": 7.3}, "sites": [["Ce", "4a", 0, 0, 0], ["Cd", "4b", 0.5, 0.5, 0.5], ["Cd", "8c", 0.25, 0.25, 0.25]], "relaxed_in": "r²SCAN", "starting_structure": "a calculated one from the Materials Project"}, "values": {"magnetic_order": "antiferromagnetic", "kind_of_order_is_decided_in_this_method": false, "net_moment_μB_per_formula_unit": 0.0, "site_moments_μB": {"Ce": [1.05, -1.05]}, "list_of_orders": [{"order": "the ground state's order (spins opposed in 2/3 of the Ce–Ce pairs at 5.16 Å and none at 7.30 Å)", "energy_meV_per_magnetic_atom": -4.9}, {"order": "spins opposed in 2/3 of the Ce–Ce pairs at 5.16 Å and 1/3 at 7.30 Å", "energy_meV_per_magnetic_atom": -1.8}, {"order": "spins opposed in half of the Ce–Ce pairs at 5.16 Å and all at 7.30 Å", "energy_meV_per_magnetic_atom": -1.0}, {"order": "parallel spins", "energy_meV_per_magnetic_atom": 0}]}, "ground_state": {"method": "r²SCAN", "program": "dft", "energy_above_hull_meV_per_atom": 0}, "notes_on_the_results": {"notes": ["By their coarse meshes of k-points, the list's energies can be several meV off.", "The magnetic order is undecided, since the lowest states are too close to rank with confidence. One of them has a net moment of 1.2 μB per formula unit, and the values are for another. Spins are opposed in 2/3 of the Ce–Ce pairs at 5.16 Å and in none at 7.30 Å. The spins form alternating (100) layers, 3.6 Å apart.", "This is the lowest state found from five collinear starts. The list's distances and energies, per Ce, are from rougher runs with fewer k-points, on the structure relaxed from parallel spins. With the full k-points, and relaxed only where that promised a gain, this state lies 2.9 meV per Ce below parallel spins. Relaxing this order promised next to no gain, so its structure is the one to which the parallel start relaxed. The list leaves out the state without moments, which lies at +430."]}}